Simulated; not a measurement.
{"formula": "RaSr3Mn4O12", "space_group": "P-6m2", "property": "refractive index and optical absorption", "method": {"name": "r²SCAN+U by independent particles, moved to HSE06's gap, without excitons, local fields, phonons or spin–orbit coupling", "program": "dft", "known_error": "We have no test on magnets, and in our tests on 54 other crystals with direct gaps over 1.2 eV, it missed the refractive index measured below the gap by 3% on average."}, "notes": ["In a magnet one shift for all transitions is crude, and those within an ion's own shell, which colour many such crystals, are missing.", "Spin–orbit coupling, which is left out, narrows the band gap by an estimated 0.08 eV, and may move the onsets by as much.", "The onsets share the error of HSE06's gap. In our tests on 44 magnetic insulators of 3d metals, HSE06 missed the measured gap, mostly an edge of absorption, by 0.7 eV on average, and was usually too wide.", "The remaining notes are on the crystal's structure and ground state.", "Nearly all the compounds of Ra from which the hull is built are copies of like elements' compounds, so a missing competing phase is likelier than usual.", "In our tests on oxides, the gap in r²SCAN with a U missed measured ones by 0.5 eV on average, and was about as often too wide as too narrow.", "r²SCAN+U can choose the wrong magnetic order, or give one to a crystal that really has none."], "structure": {"cell": {"a": 5.534, "c": 9.176}, "sites": [["Ra", "1a", 0, 0, 0], ["Sr", "1d", "1/3", "2/3", 0.5], ["Sr", "2i", "2/3", "1/3", 0.2684], ["Mn", "2g", 0, 0, 0.3637], ["Mn", "2h", "1/3", "2/3", 0.1382], ["O", "3j", 0.4808, 0.5192, 0], ["O", "3k", 0.8492, 0.1508, 0.5], ["O", "6n", 0.1693, 0.8307, 0.2572]], "relaxed_in": "r²SCAN+U (U = 1.7 eV on Mn)", "starting_structure": "a guess, made by putting other elements into another crystal's structure, with its cell estimated from like compounds, by learned potentials and a fit to DFT's volumes"}, "values": {"refractive_index_at_long_wavelengths": 2.3, "electronic_permittivity": 5.3, "refractive_index_at_589_nm": 2.42, "refractive_index_at_589_nm_by_polarisation": {"across c": 2.37, "along c": 2.53}, "birefringence_at_long_wavelengths": 0.135, "birefringence_at_589_nm": 0.167, "abbe_number": 13, "onset_of_direct_absorption_at_1_per_μm_eV": 3.57, "onset_above_band_gap_eV": 0.11, "onset_of_direct_absorption_at_10_per_μm_eV": 3.78, "direct_absorption_at_589_nm_per_μm": 0, "efficiency_of_an_ideal_solar_cell_0.5_μm_thick_by_direct_absorption_percent": 1.0}, "ground_state": {"method": "r²SCAN+U", "program": "dft", "energy_above_hull_meV_per_atom": 41, "magnetic_order": "antiferromagnetic"}, "notes_on_the_results": {"notes": ["Every transition is moved up by 1.17 eV, which makes the least direct gap 3.46 eV, as in HSE06. That is also its band gap.", "The transition across r²SCAN+U's least direct gap, at Γ, is forbidden or nearly so: its Kane energy 2|p|²/m is under 0.01 eV. The first transition at that point whose mean Kane energy is 1 eV or more lies 0.36 eV higher.", "The polarisations' onsets lie close together: their spread, from where one reaches 1 per μm to where all do, is 0.08 eV.", "Up to 10 eV, the mean ε₂, smoothed by 0.1 eV, has 5 peaks, of which the lowest in energy and the most prominent are 6.9 at 4.3 eV, 8.5 at 5.5 eV, 5.3 at 7.2 eV and 2.8 at 9.4 eV."]}, "run_times": {"this_property": ["HSE06 single point with band energies (20 atoms, 48 k-points, bands at 4 k-points, spin-polarised): 97 s on 32 vCPUs (Intel Xeon).", "r²SCAN+U single point with independent-particle optics, 2 runs (20 atoms, 196 k-points, spin-polarised): 56 s (1 k-point for the optics, 68 empty bands) and 17 min (95 empty bands, k·p interpolation between the k-points) on 16 vCPUs (Intel Xeon).", "Together these used 5.5 vCPU-hours."]}}